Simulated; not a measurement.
{"formula": "VO(PO4)", "space_group": "P4/n", "property": "Bader charges", "method": {"name": "r²SCAN+rVV10, with Bader's analysis of the density", "program": "our DFT code", "known_error": "In our tests on over 100 crystals, our DFT code's and VASP's mean charges of an element differed by 0.01 e in the median, and by about 0.3 e at most, in perchlorates, where our DFT code's match a calculation with all the electrons."}, "notes": ["Sites are numbered by element in the order of the structure's list, and are given only where an element's atoms differ by 0.05 e or more.", "A Bader charge is not an oxidation state: in a salt it's usually smaller, and in an alloy it also counts how the atoms share the space.", "Our own script averages the atoms' charges, and gives any maximum of the density on a bond between two like atoms of a non-metal or metalloid to those atoms.", "The remaining notes are on the crystal's structure and ground state.", "The gap in r²SCAN+rVV10 is typically 20 to 30% too narrow, by our tests."], "values": {"mean_charges_e": {"V": 2.37, "P": 3.89, "O": -1.25}, "charges_of_unlike_sites_e": {"O1": -0.71, "O2": -1.39}, "mean_basin_volumes_Å3": {"V": 6.6, "P": 2.7, "O": 13.9}}, "structure": {"origin_choice": 2, "cell": {"a": 6.16, "c": 4.156}, "sites": [["V", "2c", 0.25, 0.25, 0.1235], ["P", "2a", 0.25, 0.75, 0], ["O", "2c", 0.25, 0.25, 0.7458], ["O", "8g", 0.0487, 0.7272, 0.7844]], "relaxed_in": "r²SCAN+rVV10", "starting_structure": "a calculated one from the Materials Project"}, "ground_state": {"method": "r²SCAN+rVV10", "program": "our DFT code", "energy_above_hull_meV_per_atom": 21, "magnetic_order": "none"}, "notes_on_the_results": {"notes": ["The remaining notes are on the crystal's structure and ground state.", "The crystal lies 21 meV per atom above another structure of this formula, one from the Materials Project in space group P4/n too but with its atoms arranged differently."]}, "run_times": {"this_property": ["Our DFT code, r²SCAN+rVV10 single point with Bader charges (14 atoms, 216 k-points): 23 s on 4 vCPUs (AMD EPYC)."]}}